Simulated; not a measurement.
{"formula": "Ba3Gd4O9", "space_group": "R32", "property": "infrared spectrum", "method": {"name": "r²SCAN, from the harmonic vibrations at Γ and the Born charges, with those charges from Berry phases, and with the electronic permittivity in HSE06", "program": "dft", "known_error": "In our tests of r²SCAN on 200 measured infrared and Raman lines of 41 crystals, half of the frequencies were within 1.6% and nine in ten within 7%, soft ones worst, but no intensity was compared with a measurement; none of those tests was on a magnet."}, "notes": ["In our tests HSE06's electronic permittivity was 5% below the measured one in MnO, and 7 to 25% below PBEsol+U's in four oxides.", "By symmetry, the optical modes are 7A1, seen in Raman spectra alone; 8A2, seen in infrared spectra alone; and 15E, seen in both Raman and infrared spectra.", "Only a few kinds of bond are examined in naming a mode's motion, so it may also stretch others.", "The lines are at their harmonic, transverse frequencies, and a negative one is imaginary. Stability away from Γ wasn't calculated. Intensities are areas, averaged over directions and for a mole of the formula as it's written. A relative one has the largest as 100, and is null where symmetry forbids the line. Brackets give the direction of the field that is absorbed. Only the main shares of the kinetic energy are given.", "The remaining notes are on the crystal's structure and ground state.", "The gap in r²SCAN is typically 20 to 30% too narrow, by our tests.", "r²SCAN can choose the wrong magnetic order, or give one to a crystal that really has none."], "caution": "Some of these results are doubtful; see the notes after them.", "structure": {"cell": {"a": 6.166, "c": 25.814}, "sites": [["Ba", "3a", 0, 0, 0], ["Ba", "6c", 0, 0, 0.4163], ["Gd", "6c", 0, 0, 0.1557], ["Gd", "6c", 0, 0, 0.2818], ["O", "9d", 0.4266, 0, 0], ["O", "18f", 0.0134, 0.5805, 0.4438]], "relaxed_in": "r²SCAN", "starting_structure": "a calculated one, made by putting other elements into a structure from the Materials Project or the Crystallography Open Database and relaxing it with the learned potential PET-OMat"}, "values": {"infrared_active_lines": 23, "strongest_line_cm-1": 403, "its_intensity_km_per_mol": 3334, "total_intensity_km_per_mol": 13330, "highest_polar_longitudinal_frequency_cm-1": 644, "lines": [{"frequency_cm-1": -14, "symmetry": "A2 (∥ c)", "relative_intensity": 6, "raman_active": false, "kinetic_energy": "Ba 84%"}, {"frequency_cm-1": 72, "symmetry": "E (⊥ c)", "relative_intensity": 5, "raman_active": true, "kinetic_energy": "Ba 42%, Gd 31%, O 27%"}, {"frequency_cm-1": 77, "symmetry": "E (⊥ c)", "relative_intensity": 0, "raman_active": true, "kinetic_energy": "Ba 72%, Gd 25%"}, {"frequency_cm-1": 97, "symmetry": "A1", "relative_intensity": null, "raman_active": true, "kinetic_energy": "Ba 74%, Gd 25%"}, {"frequency_cm-1": 107, "symmetry": "E (⊥ c)", "relative_intensity": 12, "raman_active": true, "kinetic_energy": "Ba 75%, Gd 16%"}, {"frequency_cm-1": 109, "symmetry": "A2 (∥ c)", "relative_intensity": 1, "raman_active": false, "kinetic_energy": "Ba 74%, Gd 19%"}, {"frequency_cm-1": 125, "symmetry": "A1", "relative_intensity": null, "raman_active": true, "kinetic_energy": "Gd 86%"}, {"frequency_cm-1": 131, "symmetry": "E (⊥ c)", "relative_intensity": 3, "raman_active": true, "kinetic_energy": "Gd 67%, Ba 24%"}, {"frequency_cm-1": 138, "symmetry": "E (⊥ c)", "relative_intensity": 3, "raman_active": true, "kinetic_energy": "Gd 49%, Ba 28%, O 23%"}, {"frequency_cm-1": 152, "symmetry": "E (⊥ c)", "relative_intensity": 2, "raman_active": true, "kinetic_energy": "O 74%, Ba 18%"}, {"frequency_cm-1": 156, "symmetry": "A2 (∥ c)", "relative_intensity": 5, "raman_active": false, "kinetic_energy": "O 89%"}, {"frequency_cm-1": 180, "symmetry": "E (⊥ c)", "relative_intensity": 21, "raman_active": true, "kinetic_energy": "Gd 68%, O 32%"}, {"frequency_cm-1": 184, "symmetry": "A2 (∥ c)", "relative_intensity": 3, "raman_active": false, "kinetic_energy": "Gd 86%"}, {"frequency_cm-1": 186, "symmetry": "A1", "relative_intensity": null, "raman_active": true, "kinetic_energy": "Gd 79%"}, {"frequency_cm-1": 189, "symmetry": "E (⊥ c)", "relative_intensity": 10, "raman_active": true, "kinetic_energy": "O 55%, Gd 40%"}, {"frequency_cm-1": 208, "symmetry": "E (⊥ c)", "relative_intensity": 13, "raman_active": true, "kinetic_energy": "O 77%, Gd 23%"}, {"frequency_cm-1": 216, "symmetry": "A1", "relative_intensity": null, "raman_active": true, "kinetic_energy": "O 98%"}, {"frequency_cm-1": 220, "symmetry": "A2 (∥ c)", "relative_intensity": 93, "raman_active": false, "kinetic_energy": "O 78%, Gd 21%", "motion": "stretches Gd–O"}, {"frequency_cm-1": 255, "symmetry": "A1", "relative_intensity": null, "raman_active": true, "kinetic_energy": "O 96%"}, {"frequency_cm-1": 266, "symmetry": "E (⊥ c)", "relative_intensity": 89, "raman_active": true, "kinetic_energy": "O 89%"}, {"frequency_cm-1": 304, "symmetry": "E (⊥ c)", "relative_intensity": 0, "raman_active": true, "kinetic_energy": "O 99%"}, {"frequency_cm-1": 312, "symmetry": "E (⊥ c)", "relative_intensity": 0, "raman_active": true, "kinetic_energy": "O 98%"}, {"frequency_cm-1": 354, "symmetry": "A1", "relative_intensity": null, "raman_active": true, "kinetic_energy": "O 98%", "motion": "stretches Gd–O"}, {"frequency_cm-1": 371, "symmetry": "A2 (∥ c)", "relative_intensity": 4, "raman_active": false, "kinetic_energy": "O 93%"}, {"frequency_cm-1": 403, "symmetry": "E (⊥ c)", "relative_intensity": 100, "raman_active": true, "kinetic_energy": "O 97%", "motion": "stretches Gd–O"}, {"frequency_cm-1": 448, "symmetry": "E (⊥ c)", "relative_intensity": 3, "raman_active": true, "kinetic_energy": "O 98%", "motion": "stretches Gd–O"}, {"frequency_cm-1": 458, "symmetry": "E (⊥ c)", "relative_intensity": 2, "raman_active": true, "kinetic_energy": "O 99%", "motion": "stretches Gd–O"}, {"frequency_cm-1": 513, "symmetry": "A2 (∥ c)", "relative_intensity": 26, "raman_active": false, "kinetic_energy": "O 99%", "motion": "stretches Gd–O"}, {"frequency_cm-1": 587, "symmetry": "A1", "relative_intensity": null, "raman_active": true, "kinetic_energy": "O 98%", "motion": "stretches Gd–O"}, {"frequency_cm-1": 644, "symmetry": "A2 (∥ c)", "relative_intensity": 0, "raman_active": false, "kinetic_energy": "O 99%", "motion": "stretches Gd–O"}]}, "ground_state": {"method": "r²SCAN", "program": "dft", "energy_above_hull_meV_per_atom": 33, "magnetic_order": "antiferromagnetic", "kind_of_order_is_decided_in_this_method": false}, "notes_on_the_results": {"notes": ["The second strongest line, at 220 cm⁻¹, is 93% as strong as the strongest, so a small error could make them change places.", "The Born charges, as means over directions and each element's atoms, are 2.70 for Ba, 3.78 for Gd and −2.58 for O. A line's dipole needn't follow from the mean Born charges, since their principal values run from −3.61 to −1.78 for O.", "The lowest vibration at Γ, at 14i cm⁻¹, is too near zero to tell whether the crystal would distort.", "The remaining notes are on the crystal's structure and ground state.", "The magnetic order is undecided, since the lowest states are too close to rank with confidence.", "The gap depends on the order: in r²SCAN and on the same k-points, another state, with a net moment of 14.0 μB per formula unit, has a gap that is 0.19 eV narrower."]}, "run_times": {"this_property": ["r²SCAN finite-difference Γ-point phonons with their ground state (16 atoms, 32 k-points, spin-polarised): 3.7 min on 16 vCPUs (AMD EPYC).", "r²SCAN single point with Berry-phase polarisation (16 atoms, 4×4×4 k-mesh, spin-polarised): 54 s on 4 vCPUs (Intel Xeon).", "r²SCAN single point with Berry-phase polarisation, 16 runs (16 atoms, 4×4×4 k-mesh, spin-polarised): 14 to 52 s each on 16 vCPUs, summing to 7.7 min.", "HSE06 single point (16 atoms, 16 k-points, spin-polarised): 26 s on 16 vCPUs (AMD EPYC).", "HSE06 DFPT permittivity and Born charges with their ground state (16 atoms, 16 k-points, further k-points of its own for the field's response, spin-polarised): 3.3 min on 32 vCPUs (Intel Xeon).", "Together these used 5.0 vCPU-hours."]}}